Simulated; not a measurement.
{"fragment": "H", "formula": "H", "covered_by": "CO*, 4 in the cell, or 3.4 a nm²", "face": "CoSi(100)", "about": "Part of a network of reactions for the thermal atomic layer deposition of CoSi on itself. The slab was cut from the crystal at rev-vdW-DF2's lattice (a = 4.419 Å), and is 7.5 Å thick, with its lowest 50% of atoms held and Co and Si outermost. In rev-vdW-DF2 it had the lowest surface energy, by only 1 to 3%, of 29 endings of 6 low-index faces that aren't polar, each in its smallest cell, at chemical potentials midway between those of the film's equilibria with its two neighbouring solids. In rev-vdW-DF2's tests of this slab with Cl, CO and an adatom, a finer k-mesh than the energies' moved an energy of adsorption by up to 0.008 eV (0.5%), a wider cell (where the site was the same) by 0.005 eV (0.3%), and more held layers by 0.01 eV (0.7%), where the percentages are of those energies' mean size. The clean slab has no moment in rev-vdW-DF2, but r²SCAN+rVV10 has a magnetic state that is 20 meV an atom lower, which isn't used.", "method": "Plane-wave PAW DFT in our DFT code. rev-vdW-DF2 made the structures and vibrations, from starts that learned potentials proposed, and r²SCAN+rVV10, optB88-vdW and RPBE are single points on those structures. optB88-vdW is close kin to rev-vdW-DF2, so their agreement shows little. RPBE has no dispersion, so it binds large fragments too weakly, to the slab and to each other. A star marks what is adsorbed. Energies are electronic, with no zero-point energy unless they say so. PET-MAD ran with D3 dispersion. The slab is Co48Si48, with its lowest 48 atoms held, in a cell of 1.17 nm² by 22.5 Å, with a dipole correction. Its k-mesh is 2×2 shifted for structures and 3×3 for energies, which are extrapolated from a Gaussian smearing of 0.2 eV. Each energy had a search for lower electronic states. rev-vdW-DF2's also tested for a magnet, and the other methods have spin only where it found one. In a bond or a structure the slab's atoms are marked (s) and the layer's (l), and z is from the slab's highest atom under the layer alone. Atoms count as bonded within 1.22 times the sum of their covalent radii plus 0.1 Å, and hollows of different stacking aren't told apart. Wavenumbers are with the slab held still, so by the reduced mass the stretch of a bond to one of its atoms is too low, by up to about half where that atom is much the lighter. The layer is held still too, so the stretch of a heavy atom's bond to one of its light atoms can be several times too low. The layer's copies are spectators, and whatever the equation names is added to them. Every structure has that same count, which stay whole on the slab but are arranged anew, and its energy is taken against the layer alone, as its own search arranged it, which needn't be the lowest way. What is added can squeeze the spectators into the rest of a small cell, which can cost more than on a wide face at this coverage. Only a metal atom that is added, bare or in a complex, may bond to spectators, and not if one of its ligands is their like. Any other bond to one counts as another species, and so as another step. Whether such a layer would form, or last at a process's temperature, isn't tested here.", "the_layer_alone_in_rev-vdW-DF2": {"copies_by_their_bonds": {"C to 1 Co": 4}}, "known_errors": ["Against 9 binding energies of H, O and small molecules on Ru, Rh and Ir, derived from measurements, the mean absolute error was 0.33 eV (29% of the mean size) in rev-vdW-DF2, 0.49 (43%) in r²SCAN+rVV10, 0.33 (29%) in optB88-vdW and 0.29 (25%) in RPBE. In rev-vdW-DF2, all of them were too strong. RPBE's error is mostly that of NH₃ and two alkanes, which it binds too weakly or not at all. In rev-vdW-DF2, 7 differences between them of over 0.2 eV (0.61 on average) were 25% off, and 100% had the right sign. So rev-vdW-DF2 missed our pass mark (0.2 eV and 25%, with differences under 50% off and 85% right in sign). Trends between faces are barely tested. No measured case had a halogen, a precursor or a large ligand, or was on Mo or a compound.", "That check is of clean faces. Among spectators only two values were checked, water's binding among O on Ru and CO's barrier to burning among O on Rh (with 0.44 of a layer, against the measured 0.5), and the mean absolute error was 0.18 eV (20% of the mean size) in rev-vdW-DF2, 0.33 (37%) in r²SCAN+rVV10, 0.18 (21%) in optB88-vdW and 0.27 (30%) in RPBE. These are too few for a pass.", "A lower arrangement may exist. A fragment that is no step's reactant has seldom had such a start.", "Of 161 random states and tops on covered faces, a search twice as long from another seed found one lower by over 0.1 eV for 29 (18%), by 1.12 eV at most, and only a higher one for 25. It found one for 1 of the 2 that had none.", "In 14 random cases with no spin in the narrower cells, VASP's r²SCAN+rVV10 gave the saddles' heights over their two ends within 0.008 eV of this program's on average (1.0% of their mean size), and 0.04 eV at worst."], "search": "The learned potential PET-MAD relaxed 68 starts, and then 32 changes to the lowest. Some were set aside, as it bonded to a spectator (8 starts). Another learned potential relaxed the lowest again. DFT relaxed 5 of the proposed structures.", "reaction": "0.5 H2(g) → H*", "its_energy_eV": {"covered": {"rev-vdW-DF2": -0.22, "r²SCAN+rVV10": -0.27, "optB88-vdW": -0.2, "RPBE": -0.1, "range": "0.17 eV, 86% of their mean size (0.07 eV without RPBE)", "signs": "agree"}, "clean": {"rev-vdW-DF2": -0.22, "r²SCAN+rVV10": -0.29, "optB88-vdW": -0.19, "RPBE": -0.12}}, "rise_from_the_clean_face_eV": {"rev-vdW-DF2": 0.01, "r²SCAN+rVV10": 0.02, "optB88-vdW": 0.0, "RPBE": 0.02, "range": "0.02 eV, of values near zero (0.02 eV without RPBE)", "signs": "too near zero to tell"}, "in_rev-vdW-DF2": {"bonded": "H to 1 Co and 1 Si", "bonded_on_the_clean_face": "H to 1 Co and 1 Si", "bonds_to_the_slab_Å": {"H1–Co(s)": [1.68], "H1–Si(s)": [1.69]}, "bader_charge_e": -0.48, "work_function_eV": {"the_layer_alone": 5.53, "with_it": 5.56}, "wavenumbers_cm-1": "527 847 1358", "to_the_nearest_spectators_Å": ["H1–C(l) 3.54", "H1–C(l) 5.07", "H1–C(l) 5.31"], "structure_Å": "H1 0.00 0.00 1.13; Si(s) 0.67 -0.98 -0.08; Co(s) -0.32 1.12 -0.09; C(l) 2.94 -1.86 1.76; C(l) -0.21 -5.02 1.76; C(l) 2.95 4.37 1.75"}, "run_times": ["a search for a fragment's layers with the learned potential PET-MAD (132 atoms): 5,881 s on 16 vCPUs (AMD EPYC).", "anneals by molecular dynamics, and relaxations with a learned potential, and not DFT (104 atoms): 109 s on one shared H100.", "relaxations with a learned potential, and not DFT, 2 runs (104 to 105 atoms): 1 to 2 s each on one shared H100.", "rev-vdW-DF2 relaxation of a slab in our DFT code, 9 runs (104 to 105 atoms): 83 to 356 s each on 16 vCPUs (AMD EPYC, Intel Xeon).", "rev-vdW-DF2 single point on a slab in our DFT code, with a search for lower electronic states, 5 runs (104 to 105 atoms): 27 to 1,390 s each on 16 vCPUs (AMD EPYC, Intel Xeon).", "a search for a fragment's poses with the learned potential PET-MAD (97 atoms): 80 s on 16 vCPUs (AMD EPYC).", "a search for a fragment's poses among spectators with the learned potential PET-MAD (105 atoms): 338 s on 16 vCPUs (AMD EPYC).", "r²SCAN+rVV10 single point on a slab in our DFT code, with a search for lower electronic states, 2 runs (104 to 105 atoms): 135 to 168 s each on 16 vCPUs (AMD EPYC).", "optB88-vdW single point on a slab in our DFT code, with a search for lower electronic states, 2 runs (104 to 105 atoms): 59 to 94 s each on 16 vCPUs (AMD EPYC, Intel Xeon).", "RPBE single point on a slab in our DFT code, with a search for lower electronic states, 2 runs (104 to 105 atoms): 46 to 77 s each on 16 vCPUs (AMD EPYC, Intel Xeon).", "rev-vdW-DF2 force constants of an adsorbate by finite differences in our DFT code (105 atoms): 99 s on 16 vCPUs (AMD EPYC)."]}